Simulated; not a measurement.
{"formula": "ScHf2Rh3", "space_group": "P4/mmm", "property": "relaxed structure and formation energy", "method": {"name": "r²SCAN", "program": "dft", "known_error": "On alloys and other crystals with few anions or none in our tests, it missed measured formation enthalpies by 0.05 eV per atom and volumes by 1.5% on average. Its competing phases and elements may have used any of our builds. Put on one zero, their energies agreed within 0.13 meV per atom in nine of ten, but about one magnetic run in fifty ended in another state."}, "notes": ["A learned potential took the relaxation's first steps, and DFT finished it. No distortion of lower symmetry was looked for, except any that an order of spins or orbitals brings, so the crystal may be unstable against one.", "The values with spin–orbit coupling rest on a further run, with no atom moved. All the others leave it out.", "The hull is built from a list of measured and predicted phases of these elements, in the same method. Most of those were relaxed by a learned potential and then loosely by DFT, which in a few left the potential's cell as it was.", "In our tests the cohesive energies of 22 transition metals missed by 0.4 eV per atom on average, and a compound carries its elements' errors in proportion.", "The states at the Fermi level are averaged over about 0.1 eV.", "A label such as Rh1 counts that element's sites, in the structure's order.", "The formation energy is relative to hcp Sc (ferromagnetic in r²SCAN, unlike the real metal; the moments lower that metal by about 40 meV per Sc atom), hcp Hf and fcc Rh.", "Our list of phases has no other structure of this formula, so none was compared."], "values": {"formation_energy_eV_per_atom": -0.952, "energy_above_hull_meV_per_atom": 36, "cohesive_energy_eV_per_atom": 6.46, "band_gap_eV": 0.0, "states_at_fermi_level_per_eV_per_atom": 0.8, "unenhanced_sommerfeld_coefficient_mJ_per_K2_per_mol_of_atoms": 1.89, "density_g_per_cm3": 11.52, "volume_Å3_per_atom": 17.08, "magnetic_order": "none", "formation_energy_with_spin_orbit_eV_per_atom": -0.956, "band_gap_with_spin_orbit_eV": 0.0, "states_at_fermi_level_with_spin_orbit_per_eV_per_atom": 0.8, "dimensions_of_bonding": 3, "is_polar": false, "nearest_neighbours_Å": {"Hf–Rh": 2.77, "Sc–Rh": 2.84}, "neighbours": {"Sc": "8 Rh at 2.84 Å, 4 Sc at 3.21 Å and 2 Hf at 3.30 Å", "Hf": "8 Rh (4 at 2.77 and 4 at 2.82 Å), 5 Hf (4 at 3.21 and 1 at 3.36 Å) and 1 Sc at 3.30 Å", "Rh1": "8 Hf at 2.82 Å and 6 Rh (4 at 3.21 and 2 at 3.28 Å)", "Rh2": "4 Hf at 2.77 Å, 4 Sc at 2.84 Å and 5 Rh (4 at 3.21 and 1 at 3.28 Å)"}, "lowest_mixture_of_other_formulas": [{"formula": "HfRh", "space_group": "Cmcm", "share_of_atoms": 0.6, "formation_energy_eV_per_atom": -0.946, "structure_is_by_analogy": true}, {"formula": "Sc5HfRh6", "space_group": "Cmmm", "share_of_atoms": 0.4, "formation_energy_eV_per_atom": -1.053, "structure_is_from": "Alexandria"}], "energy_above_that_mixture_meV_per_atom": 36}, "structure": {"cell": {"a": 3.206, "c": 9.969}, "sites": [["Sc", "1a", 0, 0, 0], ["Hf", "2g", 0, 0, 0.3315], ["Rh", "1d", 0.5, 0.5, 0.5], ["Rh", "2h", 0.5, 0.5, 0.1713]], "relaxed_in": "r²SCAN", "before_relaxation": {"source": "a calculated one from the Alexandria database", "space_group": "P4/mmm", "cell": {"a": 3.305, "c": 9.506}, "sites": [["Sc", "1a", 0, 0, 0], ["Hf", "2g", 0, 0, 0.3307], ["Rh", "1d", 0.5, 0.5, 0.5], ["Rh", "2h", 0.5, 0.5, 0.1708]]}}, "notes_on_the_results": {"notes": ["No lower state came from starting with parallel or opposed spins."]}, "run_times": {"relaxation_and_ground_state": ["The learned potential PET-MAD, first guess at the structure, which DFT may not use (6 atoms): 16 s on 4 vCPUs (AMD EPYC).", "r²SCAN single point, 14 runs: from 7 s (6 atoms, 324 k-points, light settings) to 42 s (12 atoms, 200 k-points, spin-polarised, light settings) on 4 vCPUs (AMD EPYC), summing to 4.0 min.", "r²SCAN relaxation (6 atoms, 384 k-points, 10 steps): 25 s on 4 vCPUs (AMD EPYC).", "r²SCAN relaxation (6 atoms, 864 k-points, 5 steps): 12 s on 16 vCPUs (AMD EPYC).", "r²SCAN single point with band energies (6 atoms, 432 k-points, bands at 211 k-points): 19 s on 4 vCPUs (AMD EPYC).", "r²SCAN single point with density of states (6 atoms, 243 k-points, 1,944-point k-mesh for the density of states): 13 s on 4 vCPUs (AMD EPYC).", "r²SCAN+SOC single point with density of states (6 atoms, 243 k-points, 1,944-point k-mesh for the density of states): 18 s on 16 vCPUs (AMD EPYC).", "Together these used 29 vCPU-minutes."]}}